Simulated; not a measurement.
{"formula": "KHgPdCl6", "space_group": "C2", "property": "refractive index and optical absorption", "method": {"name": "r²SCAN+rVV10 by independent particles, moved to HSE06's gap, without excitons, local fields, phonons or spin–orbit coupling", "program": "dft", "known_error": "We have no test on magnets, and in our tests on 54 other crystals with direct gaps over 1.2 eV, it missed the refractive index measured below the gap by 3% on average."}, "notes": ["Spin–orbit coupling, which is left out, may change the gap and this spectrum.", "The onsets share the error of HSE06's gap. In our one test on a magnet of a 4d or 5d metal HSE06's gap was about 2 eV wider than the measured one, and in 44 magnetic insulators of 3d metals it missed by 0.7 eV on average.", "The remaining notes are on the crystal's structure and ground state.", "Without a U, the gap in r²SCAN+rVV10 of a compound with moments on an open d shell can be several times too narrow.", "r²SCAN+rVV10 can choose the wrong magnetic order, or give one to a crystal that really has none."], "caution": "Some of these results are doubtful; see the notes after them.", "structure": {"cell": {"a": 6.925, "b": 10.937, "c": 6.618, "beta": 93.74}, "sites": [["K", "2a", 0, 0, 0], ["Hg", "2b", 0, 0.6843, 0.5], ["Pd", "2b", 0, 0.3313, 0.5], ["Cl", "4c", 0.138, 0.4848, 0.7067], ["Cl", "4c", 0.163, 0.1847, 0.7042], ["Cl", "4c", 0.2151, 0.8197, 0.7349]], "relaxed_in": "r²SCAN+rVV10", "starting_structure": "a calculated one from the Alexandria database"}, "values": {"refractive_index_at_long_wavelengths": 1.96, "electronic_permittivity": 3.83, "refractive_index_at_589_nm": 2.21, "refractive_index_at_589_nm_by_polarisation": {"at 23° from c": 2.12, "at 28° from b": 2.18, "at 26° from a": 2.31}, "birefringence_at_long_wavelengths": 0.096, "birefringence_at_589_nm": 0.184, "abbe_number": null, "onset_of_direct_absorption_at_1_per_μm_eV": 2.12, "onset_above_band_gap_eV": 0.05, "onset_of_direct_absorption_at_10_per_μm_eV": 3.22, "direct_absorption_at_589_nm_per_μm": 0, "efficiency_of_an_ideal_solar_cell_0.5_μm_thick_by_direct_absorption_percent": 10.4}, "ground_state": {"method": "r²SCAN+rVV10", "program": "dft", "energy_above_hull_meV_per_atom": 73, "magnetic_order": "antiferromagnetic", "kind_of_order_is_decided_in_this_method": false}, "notes_on_the_results": {"notes": ["Every transition is moved up by 1.09 eV, which makes the least direct gap 2.12 eV, as in HSE06. The band gap in HSE06 is 2.07 eV, and without phonons nothing is absorbed between the two.", "The transition across r²SCAN+rVV10's least direct gap is weak: its Kane energy 2|p|²/m is 0.02 eV, as a mean over polarisations. The first transition at that point whose mean Kane energy is 1 eV or more lies 2.93 eV higher.", "The polarisations' onsets lie close together: their spread, from where one reaches 1 per μm to where all do, is 0.02 eV.", "Up to 9 eV, the mean ε₂, smoothed by 0.1 eV, has peaks of 2.6 at 4.2 eV, 5.2 at 5.5 eV and 3.9 at 6.4 eV.", "The mean index rises by 0.0308 from 656 to 486 nm, for an Abbe number of 39.2, which doesn't count, since the crystal absorbs at or near those wavelengths.", "Sunlight (AM1.5G) offers 13.2 mA/cm² above the band gap of 2.07 eV, of which a film 500 nm thick on a mirror, with no reflection at its front, absorbs 6.5. With only the radiative loss of a perfect absorber with that gap, a film's efficiency would be 10.4%. That is as uncertain as the absorption near the edge.", "The shift exceeds the gap that it corrects, so the strength of the absorption near the edge is uncertain. Where that absorption is strong, the index is uncertain too, even at long wavelengths. In a magnet one shift for all transitions is crude, and those within an ion's own shell, which colour many such crystals, are missing. If p, d or f levels of Hg form a band edge, spin–orbit coupling mixes them, which can brighten a weak or forbidden transition, though not one that parity forbids.", "The remaining notes are on the crystal's structure and ground state.", "The magnetic order is undecided, since the lowest states are too close to rank with confidence."]}, "run_times": {"this_property": ["HSE06 single point with band energies (18 atoms, 18 k-points, bands at 8 k-points, spin-polarised): 97 s on 32 vCPUs (Intel Xeon).", "r²SCAN+rVV10 single point with independent-particle optics (18 atoms, 90 k-points, 188 bands, k·p interpolation between the k-points, spin-polarised): 9.9 min on 16 vCPUs (Intel Xeon).", "r²SCAN+rVV10 single point with independent-particle optics (18 atoms, 90 k-points, 1 k-point for the optics, 38 empty bands, spin-polarised): 73 s on 16 vCPUs (Intel Xeon).", "Together these used 3.8 vCPU-hours."]}}